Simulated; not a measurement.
{"formula": "LaMg", "space_group": "Pm-3m", "property": "plasma frequency and Fermi velocity", "method": {"name": "r²SCAN", "program": "The DFT code and BoltzTraP2 26.3.1", "known_error": "In our tests on 28 metals, its plasma frequencies missed the measured ones by 13% in the median and were mostly too high, most of all in the magnets Fe and FeSn, at 1.7 and 2.6 times the measured."}, "notes": ["BoltzTraP2 interpolated the bands from 140 irreducible k-points. The sums over the Fermi surface are at 300 K, without spin–orbit coupling. The plasma frequency is Drude's, unscreened. All electrons are taken to have one mean free path λ, which isn't calculated. Correlations that make electrons heavier are left out."], "values": {"plasma_frequency_eV": 3.63, "rms_fermi_velocity_1e5_m_per_s": 3.8, "resistivity_times_mean_free_path_1e-16_ohm_m2": 15.9}, "structure": {"cell": {"a": 3.98}, "sites": [["La", "1a", 0, 0, 0], ["Mg", "1b", 0.5, 0.5, 0.5]], "relaxed_in": "r²SCAN", "starting_structure": "a measured one from the Crystallography Open Database"}, "ground_state": {"method": "r²SCAN", "program": "dft", "energy_above_hull_meV_per_atom": 0, "magnetic_order": "none"}, "run_times": {"this_property": ["r²SCAN single point with band energies, 3 runs (2 atoms, 686 k-points): from 1 s (bands at 55 k-points) to 3 s (bands at 320 k-points) on 4 vCPUs (AMD EPYC), summing to 6 s.", "BoltzTraP2, band interpolation and Boltzmann transport, 2 runs (2 atoms, 3 bands): 5 s (55 irreducible k-points) and 5 s (140 irreducible k-points) on 4 vCPUs (Intel Xeon).", "Together these used 64 vCPU-seconds."]}}